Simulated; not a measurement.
{"formula": "Ba3Mo2O7", "space_group": "I4/mmm", "property": "surface energy and band edges", "of": {"face": "(1 0 5)", "termination": "O, with half a plane of O at 0.08 Å, O at 0.24 Å and Ba at 1.30 Å beneath it as cut"}, "method": {"name": "r²SCAN+U (U = 2.7 eV on Mo) on a slab", "program": "dft", "known_error": "Magnets with a gap are untested, and on ten faces of other crystals ionisation energies were on average 0.8 eV too low in r²SCAN and 0.4 eV off in HSE06, and up to 1.7 and 1.1 too low. No slab in those tests had a U."}, "notes": ["Those differ slightly, which adds to the error of any difference between the runs, and can by itself fail a check.", "The slab was started in the crystal's magnetic order, and no other was tried at the face.", "The moments are sizes, for each element's outermost atoms, however deep those lie. Each is within a sphere whose radius is about 0.4 of its atom's shortest bond, so a change in that bond at the face changes the value by that alone.", "The cut isn't flat, but goes round some atoms.", "The cut breaks 26.2 Ba–O (2.71 to 2.93 Å) and 4.9 Mo–O (1.98 to 2.07 Å) bonds per nm², for the two new faces together.", "The slab is bare and stoichiometric. A learned potential (PET-OMat) chose its cut and starting positions, from which r²SCAN+U relaxed it, with its middle held. A reconstruction may have been missed.", "The remaining notes are on the crystal's structure and ground state.", "The gap in r²SCAN+U may be too narrow, but a U on Mo or W can also open a gap in a crystal that is really a metal.", "r²SCAN+U can choose the wrong magnetic order, or give one to a crystal that really has none."], "caution": "Some of these results are doubtful; see the notes after them.", "structure": {"cell": {"a": 4.136, "c": 21.061}, "sites": [["Ba", "2a", 0, 0, 0], ["Ba", "4e", 0, 0, 0.1825], ["Mo", "4e", 0, 0, 0.4058], ["O", "2b", 0, 0, 0.5], ["O", "4e", 0, 0, 0.311], ["O", "8g", 0, 0.5, 0.0945]], "relaxed_in": "r²SCAN+U (U = 2.7 eV on Mo)", "starting_structure": "a calculated one, made by putting other elements into a structure from the Materials Project or the Crystallography Open Database and relaxing it with the learned potential PET-OMat", "slab": {"atoms": 144, "thickness_A": 17.7, "surface_cell": {"a": 8.27, "b": 14.9, "gamma": 98.0}}}, "values": {"surface_energy_J_per_m2": 1.12, "ionisation_energy_eV": 3.84, "electron_affinity_eV": 3.18, "gap_at_face_eV": 0.66, "tensile_surface_stress_averaged_over_directions_N_per_m": 0.3, "outer_atoms_move_out_from_slab_middle_A": {"O": -0.34}, "moment_within_spheres_of_topmost_atoms_μB": {"Mo": {"least": 0.45, "greatest": 0.94}}, "their_moment_within_spheres_in_the_crystal_μB": {"Mo": 1.06}}, "ground_state": {"method": "r²SCAN+U", "program": "dft", "energy_above_hull_meV_per_atom": 20, "magnetic_order": "antiferromagnetic", "kind_of_order_is_decided_in_this_method": false}, "notes_on_the_results": {"notes": ["Shaken and relaxed in DFT, the crystal itself gains a little by distorting, which may have lowered this surface energy by up to 0.08 J/m².", "A calculation of the band edges in HSE06 failed.", "In the slab's middle, the orbitals that have a U started from the crystal's own filling. Near its faces they went on from a thinner slab's, which had started from that too. The free atoms were slightly shaken. Some or all of the outer Mo ions ended in another filling than the crystal's. The outer ions' other fillings weren't searched, and one may lie lower.", "The remaining notes are on the crystal's structure and ground state.", "The crystal lies 20 meV per atom above another structure of this formula, one built by analogy in space group I4/mmm too, with much the same sites.", "The magnetic order is undecided, since a last start reached a state below the one that is given, and no other orders were tried there.", "Against the structure on which the magnetic orders were first compared, the lowest one's relaxation strains the crystal by up to 2.8% and shifts atoms by up to 0.06 Å.", "Relaxed from bonds that are long and short in turn from ion to ion, which the starting structure's symmetry forbids, the crystal reaches a state with opposed spins that lies 44 meV per Mo below the state that is given, with a gap of about 0.8 eV. That shifts atoms by up to 0.06 Å, and the gain includes any tilts or other moves that come with it. So it would distort, and the values are the undistorted crystal's."]}, "run_times": {"this_property": ["The learned potential PET-OMat, first guess at the structure, which DFT may not use (24 atoms): 12 s on 4 vCPUs (AMD EPYC).", "The learned potential PET-OMat, screening and relaxations of candidate slabs, 5 runs: from 10 s (at most 96 atoms) to 4.0 min (at most 96 atoms, 9 faces) on 16 vCPUs, summing to 9.7 min.", "r²SCAN+U relaxation in a fixed cell, 2 runs (16 k-points, spin-polarised, cell with vacuum): 6.5 min (24 atoms, 5 steps) and 34 min (48 atoms, 4 steps) on 16 vCPUs (AMD EPYC).", "r²SCAN+U single point, 10 runs (spin-polarised): from 19 s (24 atoms, 100 k-points) to 9.1 min (144 atoms, 8 k-points, cell with vacuum) on 16 vCPUs (AMD EPYC), summing to 24 min.", "r²SCAN+U single point (192 atoms, 8 k-points, spin-polarised, cell with vacuum): 7.8 min on 32 vCPUs (AMD EPYC).", "r²SCAN+U relaxation in a fixed cell, 5 runs (spin-polarised): from 4.7 min (24 atoms, 96 k-points, 12 steps) to 37 min (120 atoms, 6 k-points, cell with vacuum, 14 steps) on 16 vCPUs (AMD EPYC), summing to 68 min.", "r²SCAN+U relaxation in a fixed cell, 2 runs (6 k-points, spin-polarised, cell with vacuum): 27 min (144 atoms, 11 steps) and 51 min (192 atoms, 7 steps) on 32 vCPUs (AMD EPYC).", "r²SCAN+U single point (48 atoms, 25 k-points, spin-polarised, cell with vacuum): 6.3 min on 16 vCPUs (AMD EPYC).", "r²SCAN+U single point with band energies (48 atoms, 25 k-points, bands at 38 k-points, spin-polarised, cell with vacuum): 12 min on 16 vCPUs (AMD EPYC).", "HSE06 single point with band energies (24 atoms, 20 k-points, bands at 6 k-points, spin-polarised): 45 s on 16 vCPUs (AMD EPYC).", "PBEsol+U single point, 2 runs (24 atoms, 15 k-points, spin-polarised): 9 to 19 s each on 4 vCPUs (AMD EPYC).", "PBEsol+U search for the lowest filling of the orbitals (24 atoms, 15 k-points, spin-polarised, light settings): 3.9 min on 4 vCPUs (AMD EPYC).", "HSE06 single point with band energies (24 atoms, 20 k-points, bands at 6 k-points, spin-polarised): 6.3 min on 16 vCPUs (AMD EPYC).", "r²SCAN+U single point with band energies (24 atoms, 20 k-points, bands at 1 k-point, spin-polarised): 30 s on 4 vCPUs (Intel Xeon).", "r²SCAN+U single point with band energies, 2 runs (spin-polarised): 13 s (24 atoms, 75 k-points, bands at 1 k-point) and 19 min (144 atoms, 8 k-points, bands at 17 k-points, cell with vacuum) on 16 vCPUs (AMD EPYC).", "r²SCAN+U single point with band energies (192 atoms, 8 k-points, bands at 11 k-points, spin-polarised, cell with vacuum): 15 min on 32 vCPUs (AMD EPYC).", "HSE06 single point (24 atoms, 9 k-points, spin-polarised, cell with vacuum): 31 min on 16 vCPUs (AMD EPYC).", "HSE06 single point, out of memory (96 atoms, 4 k-points, spin-polarised, cell with vacuum): 17 s on 16 vCPUs (AMD EPYC).", "HSE06 single point, with its SCF unconverged, 2 runs (120 atoms, 2 k-points, spin-polarised, cell with vacuum): 65 to 93 min each on 32 vCPUs (Intel Xeon).", "Together these used 196 vCPU-hours.", "These runs were for 3 cuts of its faces together."]}}